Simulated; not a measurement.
{"formula": "EuTe", "space_group": "Fm-3m", "property": "the elastic constants, and the bulk, shear and Young's moduli", "method": {"name": "small strains, starting from the crystal as relaxed in optB88-vdW", "program": "VASP 6.6.1", "run_in": "optB88-vdW", "as_run": ["VASP strained the relaxed crystal, in optB88-vdW."], "in_general": "The cell is strained slightly along each independent direction, its atoms are relaxed, and the elastic constants are read from the stresses, in the ground state's own method and magnetic order. The moduli are Hill's means for a dense polycrystal at 0 K. They say how a perfect crystal gives at first, and nothing of when it yields or breaks. Our DFT code, VASP or ABINIT gives the forces and stresses, and our own scripts fit the constants to them. Outside our DFT code they also relax the atoms, and they correct VASP's stress for its cutoff.", "caveats": ["The ground state's runs didn't search the filling of the open d or f shell, so a state of lower energy, perhaps with a gap, may have been missed."]}, "notes": ["VASP strained the relaxed crystal, in optB88-vdW."], "values": {"bulk_modulus_in_GPa": 37, "shear_modulus_in_GPa": 25, "Young's_modulus_in_GPa": 61}, "structure": {"cell": {"a": 6.507}, "sites": [["Eu", "4a", 0, 0, 0], ["Te", "4b", 0.5, 0.5, 0.5]], "relaxed_in": "optB88-vdW", "starting_structure": "a measured one from the Crystallography Open Database"}, "notes_on_the_results": {"notes": ["Elastic constants in GPa (atoms relaxed under strains of about 2%): C₁₁ = 100, C₁₂ = 5.2, C₄₄ = 15.7.", "A polycrystal, by Hill's mean: bulk modulus 37.0 GPa, shear modulus 25.0 GPa, Young's modulus 61.1 GPa, Poisson's ratio 0.22."]}, "run_times": {"this_calculation": ["The learned potential PET-OMat, finite-difference Hessian to precondition DFT's relaxation, 3 runs (2 atoms): 1 s each on 4 vCPUs (AMD EPYC), summing to 3 s.", "VASP, optB88-vdW relaxation in a fixed cell for the elastic constants, 3 runs (2 atoms, 18×18×18 k-mesh, spin-polarised, 1 step): 3.7 to 6.2 min each on 16 vCPUs, summing to 14 min.", "Together these used 3.8 vCPU-hours."]}}